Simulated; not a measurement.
{"formula": "SrCaCuO2Cl2", "space_group": "I4mm", "property": "effective masses", "method": {"name": "r²SCAN without spin–orbit coupling or phonons, as the bare bands' conductivity masses, averaged over each edge's carriers at 300 K", "program": "The DFT code and BoltzTraP2 26.3.1", "known_error": "We have no test on magnets, whose masses depend strongly on the functional."}, "notes": ["A carrier's mass is the harmonic mean over directions.", "The distance to the next band is the least at one k-point, among the states within 0.1 eV of the edge.", "The moments are held in their order, which a real crystal may have lost at 300 K. Another order, even of nearly the same energy, can halve or double a heavy mass.", "Values are capped at 50 mₑ. A heavier mass is only rough, and the interpolation's noise can make it far too light.", "The remaining notes are on the crystal's structure and ground state.", "r²SCAN can choose the wrong magnetic order, or give one to a crystal that really has none."], "caution": "Some of these results are doubtful; see the notes after them.", "structure": {"cell": {"a": 3.901, "c": 15.577}, "sites": [["Sr", "2a", 0, 0, 0], ["Ca", "2a", 0, 0, 0.2083], ["Cu", "2a", 0, 0, 0.6126], ["O", "4b", 0, 0.5, 0.1126], ["Cl", "2a", 0, 0, 0.4249], ["Cl", "2a", 0, 0, 0.7877]], "relaxed_in": "r²SCAN", "starting_structure": "a calculated one from the Open Quantum Materials Database"}, "values": {"electron_mass_mₑ": 1.2, "electron_masses_by_direction_mₑ": {"in the ab plane": 0.8, "along c": "over 50"}, "electron_density_of_states_mass_mₑ": 2.6, "effective_density_of_conduction_states_at_300_K_per_cm3": 1.1e+20, "distance_to_the_next_conduction_band_of_its_spin_eV": 3.67, "hole_mass_mₑ": 0.58, "hole_masses_by_direction_mₑ": {"in the ab plane": 0.39, "along c": "over 50"}, "hole_density_of_states_mass_mₑ": 2.5, "effective_density_of_valence_states_at_300_K_per_cm3": 9.8e+19, "distance_to_the_next_valence_band_of_its_spin_eV": 0.83}, "ground_state": {"method": "r²SCAN", "program": "dft", "energy_above_hull_meV_per_atom": 14, "magnetic_order": "antiferromagnetic"}, "notes_on_the_results": {"notes": ["Electrons: 0.80 mₑ in the ab plane and 710 along c, with a harmonic mean of 1.20. Their density-of-states mass, with all bands and valleys, is 2.64 mₑ. At the edge's own wavevector, the next band of its spin lies 3.89 eV higher. Among the states within 0.1 eV of the edge, that vertical distance falls to about 3.67 eV.", "Holes: 0.39 mₑ in the ab plane and 1600 along c, with a harmonic mean of 0.58. Their density-of-states mass, with all bands and valleys, is 2.48 mₑ. At the edge's own wavevector, the next band of its spin lies 1.11 eV lower. Among the states within 0.1 eV of the edge, that vertical distance falls to about 0.83 eV.", "The gap of these bands, 0.66 eV, is well under HSE06's, 2.90, but HSE06 can overstate the gaps of such compounds, so either may be the nearer.", "The magnetic cell is twice as large as the crystal's primitive cell. That folds the bands, so the next band can be the same one, brought from another wavevector.", "The remaining notes are on the crystal's structure and ground state.", "Without a U, the gap in r²SCAN of a compound with moments on an open d shell can be several times too narrow."]}, "run_times": {"this_property": ["r²SCAN single point with band energies, 7 runs (14 atoms, 200 k-points, spin-polarised): from 21 s (bands at 2 k-points) to 89 s (bands at 231 k-points) on 16 vCPUs (Intel Xeon), summing to 5.4 min.", "BoltzTraP2, band interpolation and Boltzmann transport (14 atoms, 4 bands, 749 irreducible k-points): 20 s on 4 vCPUs (Intel Xeon).", "Together these used 88 vCPU-minutes."]}}